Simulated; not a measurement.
{"series": "The size of Cd on a site of Co in metals", "what_changes": "the host", "about": "These values are gathered from the members' own records, and the series may have further members that aren't given here. A pair of members is compared in the methods that have both. The methods disagree on it if two put it in opposite orders, each by more than any stated margin, and it's otherwise too close to tell if one is within that margin. Signs are counted likewise. A percentage is null where the mean size is within the margin. Agreement between methods doesn't show that they're right.", "quantities": [{"quantity": "the relaxation volume, in Å³", "methods_and_checks": ["Plane-wave PAW DFT, from supercells' stresses, with each method on its own lattice. On about 4×4×4 k-points the main method (PBEsol, or RPBE in Fe, Co and Ni) missed 63 measured volumes of solutes and vacancies in elemental metals by just over 25% of their mean size on average, with every clear sign right, which narrowly fails a mark that was set beforehand. It was worst in iron and for both vacancies that were checked, whose contractions came out about twice the measured ones. No compound was checked. The series' departures from straight lines depend on the k-mesh, and are unsure."], "members": [{"member": "B20 CoSi", "PBEsol": 11.6, "r²SCAN": 12.1, "RPBE": 12.8}, {"member": "fluorite-type CoSi2", "PBEsol": 15.5, "r²SCAN": 16.0, "RPBE": 17.3}], "agreement": {"margin": 0.7, "all methods": {"on_each_member's_sign": {"agree": 2, "disagree": 0}, "on_each_pair's_order": {"agree": 1, "disagree": 0}}, "r²SCAN against PBEsol": {"on_each_member's_sign": {"agree": 2, "disagree": 0}, "on_each_pair's_order": {"agree": 1, "disagree": 0}, "mean_difference": 0.5, "mean_absolute_difference_as_percent_of_the_mean_size": 3.7, "mean_absolute_difference_in_changes_between_members_as_percent_of_their_mean_size": 0.0}, "RPBE against PBEsol": {"on_each_member's_sign": {"agree": 2, "disagree": 0}, "on_each_pair's_order": {"agree": 1, "disagree": 0}, "mean_difference": 1.5, "mean_absolute_difference_as_percent_of_the_mean_size": 11.1, "mean_absolute_difference_in_changes_between_members_as_percent_of_their_mean_size": 15.4}}}]}